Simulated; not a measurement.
{"formula": "Ca2B6O11", "space_group": "P2_1/c", "property": "pair of antisites", "of": {"defect": "B and Ca on each other's sites", "ends_as": "another defect, in which an exchanged atom lies far from the site that it was given", "charge": 0}, "method": {"name": "r²SCAN supercell, relaxed in a fixed cell", "program": "dft", "known_error": "It wasn't checked against measurement; in our tests larger cells changed it by up to 0.52 eV, and may change it by more where the two atoms aren't neighbours or leave their sites."}, "notes": ["Two nearby atoms of unlike elements, from among B and Ca, were exchanged in a supercell of 76 atoms that repeats every 8.6 Å, and all atoms were relaxed in the fixed cell.", "Only the neutral defect was calculated, though in a crystal with a gap a charged one may cost less.", "An element's sites are numbered in the order in which the structure lists them.", "The remaining notes are on the crystal's structure and ground state.", "The gap in r²SCAN is typically 20 to 30% too narrow, by our tests."], "caution": "Some of these results are doubtful; see the notes after them.", "structure": {"cell": {"a": 8.568, "b": 10.724, "c": 8.631, "beta": 111.31}, "sites": [["Ca", "4e", 0.0251, 0.0085, 0.2814], ["Ca", "4e", 0.4157, 0.1615, 0.6406], ["B", "4e", 0.0092, 0.2495, 0.9881], ["B", "4e", 0.196, 0.237, 0.3073], ["B", "4e", 0.24, 0.6157, 0.6212], ["B", "4e", 0.2852, 0.6554, 0.1006], ["B", "4e", 0.287, 0.0635, 0.9599], ["B", "4e", 0.4163, 0.08, 0.267], ["O", "4e", 0.0709, 0.1988, 0.1543], ["O", "4e", 0.0803, 0.6527, 0.6261], ["O", "4e", 0.1142, 0.6351, 0.0287], ["O", "4e", 0.1437, 0.195, 0.4448], ["O", "4e", 0.2199, 0.5506, 0.463], ["O", "4e", 0.2239, 0.1241, 0.8075], ["O", "4e", 0.326, 0.5352, 0.7647], ["O", "4e", 0.3458, 0.7264, 0.6376], ["O", "4e", 0.362, 0.1803, 0.3462], ["O", "4e", 0.3983, 0.5582, 0.1378], ["O", "4e", 0.3997, 0.1189, 0.0959]], "relaxed_in": "r²SCAN", "starting_structure": "a calculated one from the Materials Project"}, "values": {"energy_to_exchange_two_nearby_atoms_eV": 4.5}, "ground_state": {"method": "r²SCAN", "program": "dft", "energy_above_hull_meV_per_atom": 0, "magnetic_order": "none"}, "notes_on_the_results": {"notes": ["The cheapest pair that stays exchanged is B5–Ca1 (2.83 Å), whose exchange takes 4.50 eV.", "The exchanged Ca ends 1.4 Å and the exchanged B ends 1.6 Å from the site that it was given, so the energy is that of what the swap turns into, and not of a plain pair of antisites. The distances that shorten by 0.4 Å or more, to under 3.6 Å, are 2 B–O from 2.43 to 1.35 Å, 1 B–O from 2.34 to 1.43 Å, 2 Ca–O from 3.50 to 2.37 Å, 1 Ca–O from 3.42 to 2.51 Å, 1 B–Ca from 3.88 to 2.89 Å, 1 B–Ca from 4.03 to 2.92 Å and 24 more, which may include new bonds. In all, 1 B, 1 Ca and 1 O move by 0.8 to 1.6 Å.", "The crystal's gap in r²SCAN is 6.31 eV, and the swap leaves no level deep in it, and no free electrons or holes. Its empty levels lie down to about 0.1 eV under the conduction band, and its filled levels lie up to about 0.3 eV above the valence band.", "One Ca lies 6.3 Å away, about as far as the supercell reaches, yet its bond to one O, which is 5.4 Å from the defect, goes from 2.68 to 2.89 Å. So the distortion may be that of the defect and its copies together, and a lone one's may differ. A learned potential (PET-OMat) gave DFT its first guesses, and found no other low minimum by pushing the atoms around this pair, leaving aside any in which it goes back. Also relaxed: B4–Ca2 (3.35 Å), 0.59 eV higher; B1–Ca1 (3.49 Å), 2.69 eV higher. B2–Ca2 (2.96 Å) doesn't count, since on relaxing one of the two atoms goes back to its own site. Further pairs were relaxed only with that potential, which puts B2–Ca2 (2.92 Å), B1–Ca1 (3.56 Å), B1–Ca1 (3.59 Å) and 15 more higher, though it can misrank them."]}, "run_times": {"this_property": ["The learned potential PET-OMat, relaxations of a supercell with an antisite pair (76 atoms, 22 defect positions): 4.9 min on 16 vCPUs (AMD EPYC).", "r²SCAN relaxation in a fixed cell, 5 runs (76 atoms, 8 k-points): from 22 s (6 steps) to 67 s (21 steps) on 16 vCPUs (AMD EPYC), summing to 2.9 min.", "r²SCAN single point, 11 runs (76 atoms): from 12 s (8 k-points) to 41 s (8 k-points, spin-polarised) on 16 vCPUs (AMD EPYC), summing to 4.7 min.", "Together these used 3.3 vCPU-hours.", "Its runs, timed or not, include those on the perfect crystal."]}}